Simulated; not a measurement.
{"material": "P6₃/mmc Mg(0001) on P6₃/mmc La(0001)", "family": "joints between two conductors", "design": {"substrate": "La", "film": "Mg", "fit": 1}, "method": "One abrupt interface between two stoichiometric slabs in vacuum, at 0 K, with the film strained to the substrate. Indices are on the axes of each space group's standard setting. Each crystal was relaxed beforehand in r²SCAN+rVV10 in VASP. The learned potential PET-MAD ranked its faces and endings, and with D3 chose the arrangement, and but for magnetic metals and some other magnets set the film's thinning and inner displacements and each slab's far face, which DFT holds as they are. r²SCAN+rVV10 in our DFT code (PAW, 480 eV, dipole correction) relaxed up to 6 Å on each side of the interface, and the same atoms of each slab alone, for up to three pairs of endings. The values are those of the pair with the highest work of separation less the cost of its two cuts, which is the potential's less what the bare slabs gain in DFT.", "check_against_measurements": {"summary": "The works were compared with published values for 30 pairs. The 6 pairs of solid elements, whose values rest on estimated surface energies, were 0.27 J/m² off (root mean square), but the 24 of a metal on a carbide, nitride or boride, mostly measured as liquid drops and then raised by 28% (the median by which the solid metals' calculated surface energies exceed their liquids' measured surface tensions), were 1.3 J/m² too high on average, and their differences hardly beat predicting none (1.15 against 1.26 J/m²). The work functions of 41 faces, nearly all of elements, were 0.31 eV off, and 0.11 eV too low on average. Works between other compounds, and the distance, are unchecked. About a fifth of the library was added after this comparison: most of its magnets, ordered alloys and semimetals, every crystal of over 24 atoms, and those with Pr, Nd or a noble gas.", "properties": {"work of separation": {"bar": "missed, with an error in a change of 1.18 J/m², against a bar of 0.45 and 1.44 for predicting no change", "least_change_taken_as_resolved": "1.45 J/m²"}, "contact potential": {"bar": "missed, with an error in a change of 0.41 eV, against a bar of 0.30 and 0.82 for predicting no change", "least_change_taken_as_resolved": "0.45 eV"}}}, "warnings": ["Nothing tests how far the two crystals would react in time, or whether this interface could be grown. Other faces, endings or oxygen contents can give very different values."], "substrate": {"formula": "La", "space_group": "P6_3/mmc", "lattice_lengths_A": [3.75, 3.75, 11.956], "face": "(0001)", "cells_in_the_ending": 1, "outer_planes_before_relaxing": "La, La at 3.0 Å", "bare_work_function_eV": 3.36}, "film": {"formula": "Mg", "space_group": "P6_3/mmc", "lattice_lengths_A": [3.142, 3.142, 5.236], "face": "(0001)", "cells_in_the_ending": 1, "outer_planes_before_relaxing": "Mg, Mg at 2.6 Å", "note": "The lattice lengths are the unstrained crystal's, and the bare levels the strained film's.", "bare_work_function_eV": 3.85}, "fit": "13 cells of Mg(0001) on 9 of La(0001), with [52-70] along [11-20], in 109.6 Å² and 101 atoms; the film is strained by −0.7% and −0.7% in the plane and +0.5% along its normal", "values": {"work_of_separation_J_per_m2": 1.52, "shortest_distance_across_A": 3.18, "contact_potential_eV": 0.48}, "standard_errors": {}, "definitions": {"work_of_separation_J_per_m2": "The energy to part the interface into two relaxed slabs, with the film still strained.", "shortest_distance_across_A": "The shortest distance between an atom of the substrate and one of the film.", "contact_potential_eV": "The film's work function less the substrate's, on the bare faces that join."}, "search": ["the learned potential PET-MAD, with D3's dispersion, relaxed 32 placings, and has a work of separation of 1.55 J/m² for this one", "La ends, before relaxing and in one cell of its face, in La, La at 3.0 Å", "Mg ends, before relaxing and in one cell of its face, in Mg, Mg at 2.6 Å"], "other_endings": [], "bonding": "shortest distance across 3.18 Å (Mg–La, the film's atom first); contacts within 1.17 times their covalent radii and 0.7 Å of both atoms' shortest: Mg–La 27.4 per nm² at 3.18–4.01 Å", "structure": {"cell_A": [[11.251, 0.0, 0.0], [-5.625, 9.743, 0.0], [0.0, 0.0, 35.84]], "symbols": "La La La La La La La La La La La La La La La La La La La La La La La La La La La La La La La La La La La La Mg Mg Mg Mg Mg Mg Mg Mg Mg Mg Mg Mg Mg Mg Mg Mg Mg Mg Mg Mg Mg Mg Mg Mg Mg Mg Mg Mg Mg Mg Mg Mg Mg Mg Mg Mg Mg Mg Mg Mg Mg Mg Mg Mg Mg Mg Mg Mg Mg Mg Mg Mg Mg Mg Mg Mg Mg Mg Mg Mg Mg Mg Mg Mg Mg", "substrate_atoms": 36, "positions_from_the_learned_potential_A": [[0.0, 2.16, 6.88], [-5.61, 9.73, 9.65], [1.91, 1.06, 12.89], [-0.13, 0.47, 15.48], [-1.87, 5.41, 6.88], [-1.86, 3.24, 9.65], [0.05, 4.22, 12.77], [-1.9, 3.66, 15.51], [-3.75, 8.65, 6.88], [-3.74, 6.48, 9.65], [-1.9, 7.59, 12.89], [7.04, 6.76, 15.51], [3.75, 2.16, 6.88], [-1.86, 9.73, 9.65], [5.45, 1.0, 12.84], [3.66, 0.11, 15.87], [1.88, 5.41, 6.88], [1.89, 3.24, 9.65], [3.94, 4.44, 12.72], [2.02, 3.6, 15.51], [0.0, 8.65, 6.88], [0.01, 6.48, 9.65], [1.81, 7.43, 12.76], [-0.17, 6.51, 15.55], [7.5, 2.16, 6.88], [1.89, 9.73, 9.65], [9.13, 1.23, 12.77], [1.9, 9.69, 15.52], [5.63, 5.41, 6.88], [5.64, 3.24, 9.65], [7.5, 4.49, 12.72], [5.83, 3.2, 15.52], [3.75, 8.65, 6.88], [3.76, 6.48, 9.65], [5.44, 7.86, 12.65], [3.82, 6.65, 15.56], [2.36, 5.38, 28.96], [4.09, 4.88, 26.33], [2.36, 5.38, 23.73], [4.08, 4.9, 21.12], [2.31, 5.45, 18.47], [-0.67, 4.63, 28.96], [1.06, 4.13, 26.33], [-0.67, 4.63, 23.73], [1.07, 4.11, 21.1], [-0.56, 4.6, 18.5], [1.49, 2.39, 28.96], [3.22, 1.89, 26.33], [1.49, 2.39, 23.73], [3.19, 1.92, 21.23], [1.41, 2.2, 18.47], [7.55, 3.88, 28.96], [9.28, 3.38, 26.33], [7.55, 3.88, 23.73], [9.29, 3.38, 21.08], [7.55, 3.93, 18.48], [9.71, 1.64, 28.96], [0.19, 1.14, 26.33], [9.71, 1.64, 23.73], [0.17, 1.09, 21.08], [9.63, 1.62, 18.42], [-5.0, 9.13, 28.96], [-3.27, 8.63, 26.33], [-5.0, 9.13, 23.73], [-3.3, 8.58, 21.23], [-4.87, 8.93, 18.47], [4.52, 3.13, 28.96], [6.25, 2.63, 26.33], [4.52, 3.14, 23.73], [6.22, 2.68, 21.1], [4.3, 3.11, 18.5], [6.68, 0.89, 28.96], [8.42, 0.39, 26.33], [6.68, 0.89, 23.73], [8.39, 0.4, 21.09], [6.55, 1.04, 18.51], [3.22, 8.38, 28.96], [4.95, 7.88, 26.33], [3.22, 8.38, 23.73], [4.94, 7.87, 21.12], [3.31, 8.44, 18.48], [5.38, 6.13, 28.96], [7.12, 5.63, 26.33], [5.38, 6.13, 23.73], [7.14, 5.64, 21.1], [5.41, 6.03, 18.5], [3.65, 0.14, 28.96], [-0.24, 9.38, 26.33], [3.65, 0.14, 23.73], [-0.2, 9.39, 21.24], [3.64, 0.11, 18.98], [0.19, 7.63, 28.96], [1.92, 7.13, 26.33], [0.19, 7.63, 23.73], [1.94, 7.13, 21.13], [0.29, 7.84, 18.54], [-2.84, 6.88, 28.96], [-1.1, 6.38, 26.33], [-2.84, 6.88, 23.73], [-1.06, 6.39, 21.1], [-2.62, 6.85, 18.43]], "relaxed_positions_A": [[0.0, 2.16, 6.88], [-5.61, 9.73, 9.65], [1.89, 1.14, 12.75], [-0.08, 0.19, 15.63], [-1.87, 5.41, 6.88], [-1.86, 3.24, 9.65], [-0.02, 4.33, 12.7], [-1.91, 3.26, 15.58], [-3.75, 8.65, 6.88], [-3.74, 6.48, 9.65], [-1.93, 7.65, 12.74], [7.39, 6.48, 15.63], [3.75, 2.16, 6.88], [-1.86, 9.73, 9.65], [5.57, 1.08, 12.76], [3.7, 0.04, 15.88], [1.88, 5.41, 6.88], [1.89, 3.24, 9.65], [3.75, 4.39, 12.67], [1.98, 3.41, 15.65], [0.0, 8.65, 6.88], [0.01, 6.48, 9.65], [1.84, 7.59, 12.65], [-0.09, 6.46, 15.63], [7.5, 2.16, 6.88], [1.89, 9.73, 9.65], [9.31, 1.12, 12.66], [1.94, 9.67, 15.63], [5.63, 5.41, 6.88], [5.64, 3.24, 9.65], [7.53, 4.39, 12.64], [5.71, 3.35, 15.62], [3.75, 8.65, 6.88], [3.76, 6.48, 9.65], [5.58, 7.62, 12.69], [3.69, 6.59, 15.6], [2.38, 5.32, 29.11], [4.11, 4.82, 26.48], [2.38, 5.32, 23.88], [4.1, 4.84, 21.26], [2.32, 5.36, 18.59], [-0.65, 4.57, 29.11], [1.09, 4.07, 26.48], [-0.65, 4.58, 23.88], [1.09, 4.05, 21.24], [-0.57, 4.55, 18.58], [1.52, 2.33, 29.11], [3.25, 1.83, 26.48], [1.52, 2.33, 23.88], [3.22, 1.85, 21.37], [1.44, 2.14, 18.68], [7.58, 3.82, 29.11], [9.31, 3.32, 26.48], [7.57, 3.83, 23.88], [9.31, 3.32, 21.21], [7.61, 3.9, 18.58], [9.74, 1.58, 29.11], [0.22, 1.08, 26.48], [9.74, 1.58, 23.88], [0.2, 1.03, 21.26], [9.7, 1.54, 18.59], [-4.97, 9.07, 29.11], [-3.24, 8.57, 26.48], [-4.97, 9.07, 23.88], [-3.24, 8.53, 21.37], [-4.82, 8.87, 18.68], [4.55, 3.08, 29.11], [6.28, 2.58, 26.48], [4.55, 3.08, 23.88], [6.25, 2.61, 21.25], [4.34, 3.06, 18.67], [6.71, 0.83, 29.11], [8.44, 0.33, 26.48], [6.71, 0.83, 23.88], [8.42, 0.33, 21.24], [6.63, 1.01, 18.65], [3.25, 8.32, 29.11], [4.98, 7.82, 26.48], [3.25, 8.32, 23.88], [4.98, 7.8, 21.27], [3.35, 8.36, 18.61], [5.41, 6.07, 29.11], [7.14, 5.57, 26.48], [5.41, 6.07, 23.88], [7.17, 5.59, 21.23], [5.43, 5.97, 18.58], [3.68, 0.08, 29.11], [-0.21, 9.32, 26.48], [3.68, 0.08, 23.88], [-0.17, 9.32, 21.38], [3.71, 0.09, 19.06], [0.22, 7.57, 29.11], [1.95, 7.07, 26.48], [0.22, 7.57, 23.88], [1.98, 7.07, 21.27], [0.35, 7.78, 18.68], [-2.81, 6.82, 29.11], [-1.08, 6.32, 26.48], [-2.81, 6.82, 23.88], [-1.02, 6.32, 21.26], [-2.57, 6.86, 18.68]], "largest_force_eV_per_A": 0.072}, "run_times": ["structure search with the learned potential PET-MAD and D3 (101 atoms): 72 s on 16 vCPUs (Intel Xeon).", "r²SCAN+rVV10 relaxation of a slab in our DFT code, 2 runs (65 to 101 atoms): 35 to 619 s each on 16 vCPUs (AMD EPYC, Intel Xeon).", "r²SCAN+rVV10 single point of a slab in our DFT code, 2 runs (65 to 101 atoms): 164 to 300 s each on 16 vCPUs (Intel Xeon).", "r²SCAN+rVV10 relaxation of a slab in our DFT code (36 atoms): 291 s on 16 vCPUs (Intel Xeon).", "r²SCAN+rVV10 single point of a slab in our DFT code (36 atoms): 184 s on 16 vCPUs (Intel Xeon)."]}